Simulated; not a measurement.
{"material": "K on AlSb(001)", "family": "semiconductors under one contact", "design": {"semiconductor": "AlSb", "face": "(001)", "contact": "K"}, "name": "K on AlSb(001)", "semiconductor": "AlSb", "semiconductor_face": "(001)", "contact": "K", "contact_structure": "bcc", "contact_space_group": "Im-3m", "spin": "none, so any magnetic order is left out", "terminating_element": null, "segregated_element": null, "method": "Periodic cells of alternating semiconductor and contact, each with two interfaces and its own orientation of the contact, which takes the strain. The learned potential PET-MAD chose each cell's endings and arrangement. Our DFT code then relaxed all but the semiconductor's middle in r²SCAN (PAW, 480 eV). A barrier joins r²SCAN's Fermi level to the bulk's HSE06 band edges through the electrostatic potential in that middle, with spin–orbit coupling in the valence edge. It and the interface energy are means of the cell's two interfaces. The interface energy is against the bulk semiconductor and the strained contact, whose strain energy is the learned potential's, at the chemical potentials given, which are in the middle of any range that is left free, and against the pure element for any added atoms. That with no reservoir has each cell at the potentials that favour it least, of those that the two crystals allow. A relaxation has settled once its forces are under 0.12 eV/Å and the next step promises under 0.03 eV, or once they are under 0.35 eV/Å and two steps have gained under 0.03 eV.", "check_against_measurements": {"summary": "The calculated electron barriers were compared with 84 published values, for cleanly laid metals and a few silicides on 16 semiconductors, and their difference between two semiconductors under one contact was 0.42 eV off (root mean square), or 0.38 eV without two partly finished cases. Diamond, SiC, GaN and ZnO were then set aside, as their barriers had been 0.6 to 1.2 eV off in separate checks of changing the contact, and on the other eleven it was 0.30 eV off, against 0.58 eV for predicting none, with barriers that were 0.16 eV too low on average, and nearly 0.4 eV on ZnS, ZnTe and CdTe. The difference between two contacts on one III–V crystal was worse than predicting none, and so was that between two nitrides or other such compounds on Si or Ge. On Ge, counting a later comparison, six of the seven contacts that were calculated under 0.35 eV measure 0.49 to 0.60. The ordered alloys, InAs, GaSb, AlSb, AlP, BP, BAs, BeTe, CdSe, the polar faces of CdS, compound contacts on any of these but Si and Ge, hole barriers, interface energies and the effect of changing the face are unchecked.", "properties": {"electron barrier": {"bar": "missed, with an error in a change of 0.42 eV, against a bar of 0.40 and 1.50 for predicting no change, once two partly finished cases are counted", "least_change_taken_as_resolved": "0.45 eV"}}, "failed": {"a barrier's change between two contacts on one III–V crystal": "an error in a change of 0.22 eV, against a bar of 0.40 and 0.17 for predicting no change", "a barrier's change between two nitrides or other such compounds on Si or Ge": "an error in a change of 0.36 eV, against a bar of 0.40 and 0.26 for predicting no change"}}, "notes": ["every interface is clean and at 0 K; the search lets the outer 3 to 4 Å of each crystal mix, which for a reactive metal can take up most or all of the contact, as that may be only 11 Å thick", "the search is short and can miss the lowest arrangement, and the barriers have no image lowering or band bending", "the k-mesh is shifted to leave out the zone's centre, so states at a band's very edge aren't sampled; a negative barrier means that the Fermi level lies in the band, and its size is rough", "VASP supplied the band edges' small steps from the k-mesh to the true extrema, and the spin–orbit shift"], "caution": "Some of these results are doubtful; see the notes after them.", "electron_barrier_eV": 0.74, "hole_barrier_eV": 0.83, "hse06_band_gap_eV": 1.57, "interface_energy_J_per_m2": -0.67, "interface_energy_with_no_reservoir_J_per_m2": -0.49, "values_are": "means over the cells", "cells_without_a_result": 0, "barrier_standard_error_eV": 0.14, "barrier_standard_error_is": "from the 0.14 eV by which such a contact's cells usually scatter", "chemical_potentials_against_the_elements_eV": {"Al": -0.27, "Sb": -0.27, "K": 0.0}, "cells": [{"contact_face": "(110)", "contact_strains_percent": [0.2, -5.5], "area_angstrom2": 114.6, "formula": "Al48K25Sb57", "electron_barrier_eV": 0.74, "hole_barrier_eV": 0.83, "interface_energy_J_per_m2": -0.67, "rough_electron_barriers_at_the_semiconductors_upper_and_lower_faces_from_the_field_in_its_middle_eV": [0.66, 0.82], "k_mesh": [4, 2, 1], "largest_force_eV_per_angstrom": 0.036, "relaxation_settled": true, "thickest_mixed_layer_angstrom": 3.6, "contact_atoms": 25, "contact_atoms_over_3.6_angstrom_from_the_semiconductors": 2, "structure_from_the_learned_potential": {"lattice_angstrom": [[8.74, 0.0, 0.0], [0.0, 13.11, 0.0], [1.857, -5.031, 40.511]], "species": ["Sb", "K", "K", "K", "K", "K", "K", "K", "Sb", "Sb", "Sb", "Sb", "Sb", "Sb", "Al", "Al", "Al", "Al", "Al", "Al", "Sb", "Sb", "Sb", "Sb", "Sb", "Sb", "Al", "Al", "Al", "Al", "Al", "Al", "Sb", "Sb", "Sb", "Sb", "Sb", "Sb", "Al", "Al", "Al", "Al", "Al", "Al", "Sb", "Sb", "Sb", "Sb", "Sb", "Sb", "Al", "Al", "Al", "Al", "Al", "Al", "Sb", "Sb", "Sb", "Sb", "Sb", "Sb", "Al", "Al", "Al", "Al", "Al", "Al", "Sb", "Sb", "Sb", "Sb", "Sb", "Sb", "Al", "Al", "Al", "Al", "Al", "Al", "Sb", "Sb", "Sb", "Sb", "Sb", "Sb", "Al", "Al", "Al", "Al", "Al", "Al", "Sb", "Sb", "Sb", "Sb", "Sb", "Sb", "Al", "Al", "Al", "Al", "Al", "Al", "Sb", "Sb", "Sb", "Sb", "Sb", "Sb", "K", "K", "K", "K", "K", "K", "Sb", "Sb", "K", "K", "K", "K", "K", "K", "K", "K", "K", "K", "K", "K"], "cartesian_positions_angstrom": [[8.625, 7.271, -17.52], [9.74, 10.591, -16.827], [6.653, 4.728, -15.498], [1.935, 4.657, -15.494], [2.077, 8.266, -14.308], [2.245, 0.438, -14.188], [6.769, 8.354, -14.391], [6.525, 0.383, -14.341], [4.37, 10.853, -13.608], [0.023, 11.011, -13.465], [4.368, 2.984, -13.082], [8.734, 2.941, -12.998], [4.361, 5.869, -13.02], [8.728, 5.824, -12.871], [2.231, 10.917, -11.916], [6.526, 10.926, -11.936], [2.211, 2.454, -11.438], [6.525, 2.438, -11.455], [2.204, 6.322, -11.375], [6.516, 6.336, -11.385], [2.21, 13.119, -10.25], [6.542, 0.006, -10.258], [2.19, 8.761, -10.217], [6.558, 8.77, -10.225], [2.199, 4.362, -9.657], [6.53, 4.36, -9.678], [0.004, -0.016, -8.652], [4.375, -0.011, -8.626], [8.741, 8.766, -8.619], [4.375, 8.767, -8.62], [8.729, 4.369, -8.242], [4.37, 4.362, -8.202], [4.371, 2.072, -6.91], [4.372, 6.665, -6.92], [4.371, 10.931, -7.017], [-0.0, 2.079, -6.933], [-0.001, 6.657, -6.926], [0.0, 10.935, -7.024], [6.555, 10.925, -5.408], [6.555, 2.185, -5.408], [6.555, 6.555, -5.408], [2.185, 10.925, -5.408], [2.185, 2.185, -5.408], [2.185, 6.555, -5.408], [6.555, 0.0, -3.863], [6.555, 4.37, -3.863], [6.555, 8.74, -3.863], [2.185, 0.0, -3.863], [2.185, 4.37, -3.863], [2.185, 8.74, -3.863], [0.0, 8.74, -2.318], [0.0, 13.11, -2.318], [0.0, 4.37, -2.318], [4.37, 8.74, -2.318], [4.37, 13.11, -2.318], [4.37, 4.37, -2.318], [0.0, 10.925, -0.772], [0.0, 2.185, -0.772], [0.0, 6.555, -0.772], [4.37, 10.925, -0.772], [4.37, 2.185, -0.772], [4.37, 6.555, -0.772], [2.185, 6.555, 0.772], [2.185, 10.925, 0.772], [2.185, 2.185, 0.772], [6.555, 6.555, 0.772], [6.555, 10.925, 0.772], [6.555, 2.185, 0.772], [2.185, 8.74, 2.318], [2.185, 0.0, 2.318], [2.185, 4.37, 2.318], [6.555, 8.74, 2.318], [6.555, 0.0, 2.318], [6.555, 4.37, 2.318], [4.37, 4.37, 3.863], [4.37, 8.74, 3.863], [4.37, 13.11, 3.863], [0.0, 4.37, 3.863], [0.0, 8.74, 3.863], [0.0, 13.11, 3.863], [4.37, 6.555, 5.408], [4.37, 10.925, 5.408], [4.37, 2.185, 5.408], [0.0, 6.555, 5.408], [0.0, 10.925, 5.408], [0.0, 2.185, 5.408], [6.556, 2.19, 6.852], [6.556, 6.491, 6.881], [6.557, 10.993, 6.882], [2.173, 2.186, 7.055], [2.178, 6.574, 7.013], [2.175, 10.91, 7.016], [6.577, 8.742, 8.237], [6.559, 4.31, 8.399], [6.546, 0.069, 8.398], [2.158, 8.738, 8.694], [2.139, 13.058, 8.651], [2.162, 4.434, 8.649], [4.583, 8.747, 9.927], [8.502, 8.732, 10.024], [4.496, 4.259, 10.058], [8.566, 13.053, 10.105], [8.589, 4.423, 10.098], [4.477, 0.16, 10.051], [7.968, 10.838, 11.678], [5.027, 6.574, 11.503], [5.02, 10.95, 11.459], [7.978, 6.619, 11.684], [4.368, 2.202, 11.744], [8.596, 2.198, 11.637], [2.155, 8.763, 12.722], [2.192, 4.603, 12.594], [2.176, 12.873, 12.606], [6.421, 13.31, 13.51], [6.421, 4.19, 13.533], [5.782, 8.746, 14.212], [0.295, 2.184, 14.506], [2.844, 8.76, 16.178], [4.662, 11.149, 17.852], [9.308, 11.403, 15.884], [7.41, 2.355, 17.614], [5.055, 6.666, 17.824], [3.455, 2.134, 15.756], [0.745, 5.958, 15.891], [4.629, 1.042, 21.309], [0.455, -0.141, 20.826], [7.627, 4.33, 22.436], [6.008, 9.254, 21.759], [2.243, 3.838, 19.854], [1.35, 8.49, 19.352]]}, "structure_relaxed_in_r2scan": {"lattice_angstrom": [[8.74, 0.0, 0.0], [0.0, 13.11, 0.0], [1.857, -4.994, 40.576]], "species": ["Sb", "K", "K", "K", "K", "K", "K", "K", "Sb", "Sb", "Sb", "Sb", "Sb", "Sb", "Al", "Al", "Al", "Al", "Al", "Al", "Sb", "Sb", "Sb", "Sb", "Sb", "Sb", "Al", "Al", "Al", "Al", "Al", "Al", "Sb", "Sb", "Sb", "Sb", "Sb", "Sb", "Al", "Al", "Al", "Al", "Al", "Al", "Sb", "Sb", "Sb", "Sb", "Sb", "Sb", "Al", "Al", "Al", "Al", "Al", "Al", "Sb", "Sb", "Sb", "Sb", "Sb", "Sb", "Al", "Al", "Al", "Al", "Al", "Al", "Sb", "Sb", "Sb", "Sb", "Sb", "Sb", "Al", "Al", "Al", "Al", "Al", "Al", "Sb", "Sb", "Sb", "Sb", "Sb", "Sb", "Al", "Al", "Al", "Al", "Al", "Al", "Sb", "Sb", "Sb", "Sb", "Sb", "Sb", "Al", "Al", "Al", "Al", "Al", "Al", "Sb", "Sb", "Sb", "Sb", "Sb", "Sb", "K", "K", "K", "K", "K", "K", "Sb", "Sb", "K", "K", "K", "K", "K", "K", "K", "K", "K", "K", "K", "K"], "cartesian_positions_angstrom": [[8.629, 7.277, -17.535], [9.594, 10.669, -16.936], [6.679, 4.718, -15.553], [1.928, 4.611, -15.549], [2.079, 8.276, -14.414], [2.236, 0.427, -14.298], [6.754, 8.355, -14.441], [6.55, 0.373, -14.454], [4.377, 10.867, -13.533], [0.028, 10.99, -13.44], [4.372, 2.96, -13.08], [8.732, 2.921, -13.006], [4.366, 5.877, -13.035], [8.737, 5.831, -12.893], [2.229, 10.924, -11.896], [6.542, 10.932, -11.914], [2.207, 2.432, -11.457], [6.529, 2.417, -11.466], [2.207, 6.337, -11.4], [6.527, 6.343, -11.406], [2.208, 13.116, -10.228], [6.543, -0.001, -10.232], [2.194, 8.761, -10.202], [6.556, 8.767, -10.211], [2.205, 4.361, -9.693], [6.532, 4.358, -9.706], [0.004, -0.005, -8.647], [4.375, -0.004, -8.619], [8.742, 8.758, -8.618], [4.376, 8.761, -8.614], [8.735, 4.369, -8.271], [4.373, 4.359, -8.226], [4.371, 2.082, -6.908], [4.371, 6.652, -6.92], [4.371, 10.932, -7.011], [-0.0, 2.092, -6.932], [-0.001, 6.645, -6.929], [0.0, 10.937, -7.022], [6.555, 10.925, -5.408], [6.555, 2.185, -5.408], [6.555, 6.555, -5.408], [2.185, 10.925, -5.408], [2.185, 2.185, -5.408], [2.185, 6.555, -5.408], [6.555, 0.0, -3.863], [6.555, 4.37, -3.863], [6.555, 8.74, -3.863], [2.185, 0.0, -3.863], [2.185, 4.37, -3.863], [2.185, 8.74, -3.863], [0.0, 8.74, -2.318], [0.0, 13.11, -2.318], [0.0, 4.37, -2.318], [4.37, 8.74, -2.318], [4.37, 13.11, -2.318], [4.37, 4.37, -2.318], [0.0, 10.925, -0.772], [0.0, 2.185, -0.772], [0.0, 6.555, -0.772], [4.37, 10.925, -0.772], [4.37, 2.185, -0.772], [4.37, 6.555, -0.772], [2.185, 6.555, 0.772], [2.185, 10.925, 0.772], [2.185, 2.185, 0.772], [6.555, 6.555, 0.772], [6.555, 10.925, 0.772], [6.555, 2.185, 0.772], [2.185, 8.74, 2.318], [2.185, 0.0, 2.318], [2.185, 4.37, 2.318], [6.555, 8.74, 2.318], [6.555, 0.0, 2.318], [6.555, 4.37, 2.318], [4.37, 4.37, 3.863], [4.37, 8.74, 3.863], [4.37, 13.11, 3.863], [0.0, 4.37, 3.863], [0.0, 8.74, 3.863], [0.0, 13.11, 3.863], [4.37, 6.555, 5.408], [4.37, 10.925, 5.408], [4.37, 2.185, 5.408], [0.0, 6.555, 5.408], [0.0, 10.925, 5.408], [0.0, 2.185, 5.408], [6.563, 2.184, 6.87], [6.556, 6.486, 6.885], [6.557, 10.996, 6.886], [2.176, 2.185, 7.053], [2.181, 6.561, 7.017], [2.18, 10.919, 7.018], [6.56, 8.741, 8.246], [6.562, 4.311, 8.407], [6.56, 0.06, 8.409], [2.155, 8.74, 8.673], [2.19, 13.061, 8.631], [2.195, 4.421, 8.632], [4.576, 8.741, 9.957], [8.49, 8.741, 10.026], [4.506, 4.23, 10.077], [8.615, 13.128, 10.087], [8.617, 4.358, 10.082], [4.499, 0.136, 10.075], [7.994, 10.894, 11.626], [5.024, 6.551, 11.505], [5.02, 10.931, 11.504], [8.002, 6.588, 11.629], [4.273, 2.18, 11.739], [8.295, 2.192, 11.652], [2.137, 8.76, 12.79], [2.129, 4.549, 12.616], [2.116, 12.923, 12.642], [6.389, 13.296, 13.607], [6.37, 4.188, 13.613], [5.83, 8.749, 14.155], [0.348, 2.194, 14.516], [2.86, 8.734, 16.211], [4.702, 11.126, 17.899], [9.401, 11.493, 16.064], [7.478, 2.322, 17.628], [5.025, 6.621, 17.991], [3.444, 2.127, 15.906], [0.749, 5.972, 15.935], [4.554, 1.006, 21.274], [0.5, -0.19, 20.893], [7.569, 4.332, 22.31], [5.937, 9.231, 21.822], [2.244, 3.868, 19.949], [1.257, 8.555, 19.355]]}}], "notes_on_the_results": {"notes": ["in cell 1 the two interfaces together are rich in the semiconductor's anions, as the search could choose among a face's endings and add atoms; a real contact with fewer to draw on could have another barrier", "in its cell the two crystals have mixed, so the interface isn't abrupt: the barrier there is that of the mixed layer found, and not of the contact's own crystal and face, and the interface energy includes the heat of that reaction, as far as this thin cell and short search let it go", "the search could add or remove atoms at the chemical potentials given, as if from a reservoir, and the interface energy includes what that gained; had the two crystals been their only source, with pure elements left over, the same cells would give −0.49 J/m², or less if those elements reacted in turn", "in cell 1 the thin contact has sheared, changed its structure or lost its order, as most atoms in its middle have left its crystal's sites, and the interface energy includes what that gained"]}, "run_times": ["structure search with the learned potential PET-MAD (130 atoms): 641 s on 16 vCPUs (AMD EPYC).", "r²SCAN relaxation in our DFT code (130 atoms): 1,378 s on 16 vCPUs (Intel Xeon).", "r²SCAN single point in our DFT code (130 atoms): 1,611 s on 16 vCPUs (Intel Xeon)."]}